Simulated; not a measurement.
{"formula": "Bi4V2O11", "space_group": "Cm", "property": "surface energy and band edges", "of": {"face": "(1 1 1)", "terminations": ["half a plane of O, with Bi at 0.55 Å and Bi at 0.67 Å beneath it as cut", "half a plane of O, with Bi at 0.55 Å and Bi at 0.79 Å beneath it as cut"]}, "method": {"name": "r²SCAN on a slab, with HSE06 for the band edges that are marked so", "program": "dft", "known_error": "In our tests on ten faces, ionisation energies were on average 0.4 eV off in HSE06 and 0.8 in r²SCAN, and up to 1.1 and 1.7 too low (MgO), and seven faces' affinities 0.3 and 0.4 eV off on average, and up to 0.9 and 1.2; the surface energy is untested."}, "notes": ["The band edges are the crystal's own, and leave out the face's states in the gap, which either side may hold.", "The cut leaves half of one plane on each side, and a face that ends in a whole plane can have very different values.", "The slab's two sides differ, so its energy and stress are their means, and any pair of numbers is in the order of the terminations.", "The slab is bare and stoichiometric. A learned potential (PET-OMat) chose its cut and starting positions, from which r²SCAN relaxed it, with its middle held. A reconstruction may have been missed.", "The remaining notes are on the crystal's structure and ground state.", "With spin–orbit coupling a gap in r²SCAN is usually too narrow, so it needn't be nearer the real one than the gap without."], "caution": "Some of these results are doubtful; see the notes after them.", "values": {"mean_surface_energy_J_per_m2": 0.47, "ionisation_energy_eV": [5.71, 6.32], "electron_affinity_eV": [2.88, 3.49], "ionisation_energy_hse06_eV": [6.17, 6.8], "electron_affinity_hse06_eV": [2.48, 3.1], "filled_surface_states_above_valence_top_eV": 0.12, "empty_surface_states_below_conduction_bottom_eV": 0.43, "mean_tensile_surface_stress_averaged_over_directions_N_per_m": 0.3, "outer_atoms_move_out_from_slab_middle_A": [{"O": -0.59}, {"O": -0.05}]}, "structure": {"cell": {"a": 5.68, "b": 15.153, "c": 5.63, "beta": 92.21}, "sites": [["Bi", "4b", 0, 0.1612, 0], ["Bi", "4b", 0.0706, 0.3238, 0.4774], ["V", "2a", 0.0725, 0, 0.5125], ["V", "2a", 0.502, 0, 0.9422], ["O", "2a", 0.2795, 0, 0.119], ["O", "2a", 0.3731, 0, 0.6435], ["O", "2a", 0.9185, 0, 0.7546], ["O", "4b", 0.132, 0.3988, -0.0022], ["O", "4b", 0.3007, 0.2471, 0.2246], ["O", "4b", 0.3202, 0.2501, 0.7071], ["O", "4b", 0.4914, 0.4023, 0.3817]], "relaxed_in": "r²SCAN", "starting_structure": "a calculated one from the Alexandria database", "slab": {"atoms": 170, "thickness_A": 19.0, "surface_cell": {"a": 8.15, "b": 16.16, "gamma": 75.5}}}, "ground_state": {"method": "r²SCAN", "program": "dft", "energy_above_hull_meV_per_atom": 17, "magnetic_order": "none"}, "notes_on_the_results": {"notes": ["Relaxing forms new V–O bonds of 1.82 Å in place of severed ones.", "It moves O atoms by up to 2.7 Å, so the values are of a face that has rearranged, and may no longer end as it was cut.", "The surface energy isn't converged with thickness: a thinner slab gives 0.52 J/m².", "The surface stress isn't converged with thickness: a thinner slab gives 0.7 N/m.", "The cut breaks 9.4 Bi–O (2.19 to 2.46 Å) and 1.6 V–O (1.81 to 1.83 Å) bonds per nm², besides 6.3 Bi–O (2.74 to 2.98 Å) contacts, for the two new faces together.", "The values leave out spin–orbit coupling, which takes the crystal's gap from 2.83 to 2.65 eV, and can move both band edges.", "The remaining notes are on the crystal's structure and ground state.", "The crystal's relaxation moved far from the starting structure.", "Such an estimate is often off by about 10 meV per atom. The estimate rests on a structure that a learned potential relaxed, and DFT didn't.", "Another structure of this formula, one from the Materials Project in space group P2_1/c, lies 11 meV per atom below the crystal.", "Without spin–orbit coupling, a wide gap in r²SCAN of an oxide of Bi is typically within about 10% of the measured edge of absorption."]}, "run_times": {"this_property": ["The learned potential PET-OMat, first guess at the structure, which DFT may not use (17 atoms): 9 s on 4 vCPUs (AMD EPYC).", "The learned potential PET-OMat, screening and relaxations of candidate slabs, 6 runs (at most 128 atoms): from 1.7 min (1 face) to 15 min (13 faces) on 16 vCPUs (AMD EPYC), summing to 43 min.", "r²SCAN single point, 26 runs: from 15 s (34 atoms, 40 k-points) to 17 min (170 atoms, 28 k-points, cell with vacuum) on 16 vCPUs (AMD EPYC), summing to 77 min.", "r²SCAN single point, 5 runs (17 atoms): from 19 s (56 k-points) to 26 s (72 k-points) on 4 vCPUs (AMD EPYC), summing to 1.9 min.", "r²SCAN relaxation in a fixed cell, 2 runs (2 k-points, cell with vacuum): 64 s (102 atoms, 8 steps) and 2.3 min (170 atoms, 10 steps) on 16 vCPUs (AMD EPYC).", "r²SCAN single point with band energies (170 atoms, 6 k-points, bands at 17 k-points, cell with vacuum): 6.6 min on 16 vCPUs (AMD EPYC).", "r²SCAN single point with band energies, 2 runs (17 atoms, bands at 1 k-point): 11 s (32 k-points) and 12 s (36 k-points) on 4 vCPUs (AMD EPYC).", "HSE06 single point with band energies (17 atoms, 36 k-points, bands at 4 k-points): 29 s on 16 vCPUs (AMD EPYC).", "HSE06 single point (102 atoms, 2 k-points, cell with vacuum): 2.5 min on 16 vCPUs (AMD EPYC).", "Together these used 36 vCPU-hours.", "These runs were for 7 cuts of its faces together."]}}